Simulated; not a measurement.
{"formula": "ScMgB4", "space_group": "P6/mmm", "property": "plasma frequency and Fermi velocity", "method": {"name": "r²SCAN", "program": "The DFT code and BoltzTraP2 26.3.1", "known_error": "In our tests on 28 metals, its plasma frequencies missed the measured ones by 13% in the median and were mostly too high, most of all in the magnets Fe and FeSn, at 1.7 and 2.6 times the measured."}, "notes": ["BoltzTraP2 interpolated the bands from 595 irreducible k-points. The sums over the Fermi surface are at 300 K, without spin–orbit coupling. The plasma frequency is Drude's, unscreened. All electrons are taken to have one mean free path λ, which isn't calculated. Correlations that make electrons heavier are left out."], "structure": {"cell": {"a": 3.113, "c": 7.024}, "sites": [["Sc", "1a", 0, 0, 0], ["Mg", "1b", 0, 0, 0.5], ["B", "4h", "1/3", "2/3", 0.2473]], "relaxed_in": "r²SCAN", "starting_structure": "a calculated one, made by putting other elements into a structure from the Materials Project or the Crystallography Open Database and relaxing it with the learned potential PET-OMat"}, "values": {"plasma_frequency_eV": 4.68, "rms_fermi_velocity_1e5_m_per_s": 7.31, "resistivity_times_mean_free_path_1e-16_ohm_m2": 16.4, "lowest_plasma_frequency_eV": 3.61, "highest_plasma_frequency_eV": 5.14, "resistivity_times_mean_free_path_along_best_axis_1e-16_ohm_m2": 13.5, "resistivity_times_mean_free_path_along_worst_axis_1e-16_ohm_m2": 28.8}, "ground_state": {"method": "r²SCAN", "program": "dft", "energy_above_hull_meV_per_atom": 6, "magnetic_order": "none"}, "notes_on_the_results": {"notes": ["The plasma frequency is 5.14 eV in the ab plane and 3.61 along c, with a root mean square of 4.68. On their own k-mesh, these sums have 0.15 states per eV and atom at the Fermi level.", "The resistivity times λ is 13.5 × 10⁻¹⁶ Ω m² in the ab plane and 28.8 along c, with a harmonic mean of 16.4."]}, "run_times": {"this_property": ["r²SCAN single point with band energies, 5 runs (6 atoms, 1,014 k-points): from 7 s (bands at 108 k-points) to 20 s (bands at 595 k-points) on 4 vCPUs (AMD EPYC), summing to 53 s.", "BoltzTraP2, band interpolation and Boltzmann transport, 3 runs (6 atoms, 6 bands): from 9 s (108 irreducible k-points) to 20 s (595 irreducible k-points) on 4 vCPUs (AMD EPYC), summing to 44 s.", "Together these used 6.5 vCPU-minutes."]}}